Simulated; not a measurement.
{"formula": "Mn2WSi", "space_group": "Fm-3m", "property": "orbital make-up of the electronic states", "method": {"name": "r²SCAN, with Löwdin's projections of the states", "program": "our DFT code", "known_error": "In our tests on 61 crystals, our DFT code and VASP agreed within 0.05 eV on a centre and 1 point on a share nine times in ten, but another choice of orbitals often changes a share by 10 to 60% of itself, and typically moves a centre by 0.1 eV, or by 0.3 for an early metal's d and 0.7 for a metal's p."}, "notes": ["Our DFT code projects the states on free atoms' orbitals, made orthogonal by Löwdin's method, and our own script averages over energy, so counts and shares are approximate.", "A shell's centre is the mean energy of the middle 80% of its filled states, over all its element's atoms, and its marks are the means around their 10% and 90% points. Its count includes its share of the bonds, so a formally empty shell has one too.", "Energies are from the Fermi level, and states are counted down to −12 eV, or −17 for W 5d and Si 3p. A shell may have gaps between its marks, so its centre is a mean and needn't be a level. Weight in a distant band can pull a mark far out, and the centre too.", "Densities of states are of both spins, and are converged to about 5%, except beside narrow peaks and in dips. Those at the Fermi level are averaged over about 0.1 eV, so beside a steep edge they take in its tail.", "The rest of the states lies in shells that aren't named, such as most elements' outer s, or in no orbital, as between the atoms. Most metals' empty p shells aren't projected on, so their neighbours' counts and shares take in part of that weight.", "These states are calculated without spin–orbit coupling, which would split W 5d."], "structure": {"cell": {"a": 5.749}, "sites": [["Mn", "8c", 0.25, 0.25, 0.25], ["W", "4a", 0, 0, 0], ["Si", "4b", 0.5, 0.5, 0.5]], "relaxed_in": "r²SCAN", "starting_structure": "a calculated one from the Open Quantum Materials Database"}, "values": {"filled_shells": {"Mn 3d": {"electrons_per_atom": 6.1, "centre_eV": -1.96, "lower_mark_eV": -4.6, "upper_mark_eV": -0.5}, "W 5d": {"electrons_per_atom": 4.9, "centre_eV": -3.73, "lower_mark_eV": -6.5, "upper_mark_eV": -2.3}, "Si 3p": {"electrons_per_atom": 3.0, "centre_eV": -4.91, "lower_mark_eV": -6.9, "upper_mark_eV": -2.4}}, "states_at_the_fermi_level_per_eV_per_atom": 0.25, "mean_states_per_eV_per_atom_in_ranges_from_the_fermi_level": {"−1.5 to 0 eV": 1.06, "−0.3 to 0 eV": 0.65, "0 to 0.3 eV": 0.099, "0 to 1.5 eV": 0.61}, "shares_at_the_fermi_level_percent": {"Mn 3d": 85, "W 5d": 11, "Si 3p": 1, "the rest": 3}, "states_at_the_fermi_level_per_eV_per_atom_of_its_element": {"Mn 3d": 0.43, "W 5d": 0.11, "Si 3p": 0.009}}, "ground_state": {"method": "r²SCAN", "program": "our DFT code", "energy_above_hull_meV_per_atom": 127, "magnetic_order": "none"}, "notes_on_the_results": {"notes": ["Within 1.5 eV of the Fermi level the density of states, per eV and atom and averaged over about 0.1 eV, is highest (2.86) at +1.35 eV. Within 1.5 eV of the Fermi level it is lowest (0.063) at +0.25 eV."]}, "run_times": {"this_property": ["Our DFT code, r²SCAN single point with density of states (4 atoms, 11×11×11 k-mesh, 20×20×20 k-mesh for the density of states): 10 s on 4 vCPUs (AMD EPYC)."]}}